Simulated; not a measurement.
{"formula": "C6H6IKO4S", "space_group": "P2_1/c", "property": "Bader charges", "method": {"name": "r²SCAN+rVV10, with Bader's analysis of the density", "program": "our DFT code", "known_error": "In our tests on over 100 crystals, our DFT code's and VASP's mean charges of an element differed by 0.01 e in the median, and by about 0.3 e at most, in perchlorates, where our DFT code's match a calculation with all the electrons."}, "notes": ["Sites are numbered by element in the order of the structure's list, and are given only where an element's atoms differ by 0.05 e or more.", "A Bader charge is not an oxidation state: in a salt it's usually smaller, and in an alloy it also counts how the atoms share the space.", "Our own script averages the atoms' charges, and gives any maximum of the density on a bond between two like atoms of a non-metal or metalloid to those atoms.", "The values leave out spin–orbit coupling.", "The remaining notes are on the crystal's structure and ground state.", "The gap in r²SCAN+rVV10 is typically 20 to 30% too narrow, by our tests.", "With spin–orbit coupling a gap in r²SCAN+rVV10 is usually too narrow, so it needn't be nearer the real one than the gap without."], "caution": "The crystal's structure or ground state is in some doubt; see the notes after the results.", "values": {"mean_charges_e": {"K": 0.89, "H": 0.26, "C": -0.09, "O": -1.37, "S": 3.44, "I": 0.13}, "charges_of_unlike_sites_e": {"H1": 0.57, "H2": 0.63, "H3": 0.13, "H4": 0.07, "H5": 0.07, "H6": 0.07, "C1": -0.17, "C2": -0.02, "C3": -0.27, "C4": -0.04, "C5": -0.01, "C6": -0.04, "O1": -1.42, "O2": -1.42, "O3": -1.42, "O4": -1.22}, "mean_basin_volumes_Å3": {"K": 18.9, "H": 5.2, "C": 11.5, "O": 17.7, "S": 5.0, "I": 43.5}}, "structure": {"cell": {"a": 13.673, "b": 8.77, "c": 8.052, "beta": 92.24}, "sites": [["K", "4e", 0.0138, 0.1958, 0.459], ["H", "4e", 0.2006, 0.0328, 0.6206], ["H", "4e", 0.1367, 0.5147, 0.2638], ["H", "4e", 0.2209, 0.7123, 0.8995], ["H", "4e", 0.3922, 0.7527, 1.0044], ["H", "4e", 0.4919, 0.0657, 0.1443], ["H", "4e", 0.4723, 0.1131, 0.6258], ["C", "4e", 0.2597, 0.5495, 0.7155], ["C", "4e", 0.2808, 0.6521, 0.8445], ["C", "4e", 0.3364, 0.0284, 0.1431], ["C", "4e", 0.3769, 0.6747, 0.9021], ["C", "4e", 0.4326, 0.0047, 0.2001], ["C", "4e", 0.4526, 0.5965, 0.8298], ["O", "4e", 0.0776, 0.6097, 0.7684], ["O", "4e", 0.1204, 0.1475, 0.1853], ["O", "4e", 0.12, 0.5611, 0.4837], ["O", "4e", 0.1385, 0.513, 0.143], ["S", "4e", 0.1341, 0.5156, 0.658], ["I", "4e", 0.315, 0.1845, 0.9458]], "relaxed_in": "r²SCAN+rVV10", "starting_structure": "a measured one from the Crystallography Open Database"}, "ground_state": {"method": "r²SCAN+rVV10", "program": "our DFT code", "energy_above_hull_meV_per_atom": 209, "magnetic_order": "none"}, "notes_on_the_results": {"notes": ["The remaining notes are on the crystal's structure and ground state.", "Its volume ends 6% smaller than in the measured structure from which it began. The calculation leaves out thermal and zero-point expansion.", "The ground state's band edges weren't searched for again with spin–orbit coupling, so its gap with that may be too wide."]}, "run_times": {"this_property": ["Our DFT code, r²SCAN+rVV10 single point with Bader charges (76 atoms, 48 k-points): 54 s on 16 vCPUs (AMD EPYC)."]}}